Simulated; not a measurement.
{"formula": "Li8N2Se", "space_group": "I4_1md", "property": "piezoelectric response", "method": {"name": "r²SCAN, from the Berry phases and stresses of strained cells, the Born charges and the vibrations at Γ, at 0 K", "program": "dft", "known_error": "In our tests of r²SCAN on three crystals like wurtzite, d₃₃ was 2 to 20% from the measured one, and a soft crystal's coefficients, or those whose electrons' and atoms' parts largely cancel, can be much further off."}, "notes": ["The coefficients are the independent ones of one domain, in Voigt's notation, with x along a and y in the plane of a and b. e is for a held strain, and d for a free crystal. Both change sign in the inverted crystal.", "The remaining notes are on the crystal's structure and ground state.", "The gap in r²SCAN is typically 20 to 30% too narrow, by our tests."], "values": {"largest_longitudinal_e_C_per_m2": 0.55, "largest_longitudinal_d_pC_per_N": 7.1, "largest_shear_d_pC_per_N": 17.1, "size_of_hydrostatic_d_pC_per_N": 2.5, "largest_longitudinal_g_mV_m_per_N": 41.2, "largest_thickness_coupling_k2_percent": 1.8, "largest_shear_thickness_coupling_k2_percent": 6.0, "largest_clamped_film_e31f_C_per_m2": 0.64, "largest_harvesting_figure_GPa": 2.4, "e_C_per_m2": {"e15": 0.61, "e31": 0.27, "e33": -0.13}, "d_pC_per_N": {"d15": 17.1, "d31": 2.5, "d33": -2.5}, "elastic_constants_GPa": {"C11": 114, "C12": 19.7, "C13": 26.2, "C33": 103, "C44": 36.0, "C66": 33.9}}, "structure": {"cell": {"a": 7.02, "c": 9.897}, "sites": [["Li", "4a", 0, 0, 0], ["Li", "4a", 0, 0, 0.4229], ["Li", "8b", 0, 0.1533, 0.1935], ["Li", "16c", 0.1881, 0.2353, 0.5584], ["N", "8b", 0, 0.2685, 0.3841], ["Se", "4a", 0, 0, 0.7349]], "relaxed_in": "r²SCAN", "starting_structure": "a calculated one from the Materials Project"}, "ground_state": {"method": "r²SCAN", "program": "dft", "energy_above_hull_meV_per_atom": 0, "magnetic_order": "none"}, "notes_on_the_results": {"notes": ["The longitudinal e is largest in size along any direction 56° from c, at +0.55 C/m². Of that, +0.02 comes from the electrons with the atoms held, and +0.53 from the atoms' shifts.", "A plate's most nearly longitudinal thickness vibration has a coupling k² of up to 1.8%, with the plate's normal along (x, y, z) = (0.59, 0.59, 0.56). Along it, the static permittivity with the cell held is 18.6, and the stiffness against stretching is 100 GPa. A shear thickness vibration's k² is up to 6.0%, with the normal along any direction normal to c. Its motion is along (x, y, z) = (0.00, 0.00, 1.00) if the normal lies along x, with an e of 0.61 C/m² in size and a stiffness at zero field of 36.0 GPa. The static permittivity along that normal is 18.6.", "In a film that its substrate holds in the plane, the transverse coefficient e₃₁,f, which is the charge on its faces for a stretch in the plane, is up to 0.64 C/m² in size, with the film's normal along (x, y, z) = (0.85, 0.00, 0.53). With that normal, e₃₁,f is −0.64 C/m² for a stretch along (x, y, z) = (−0.53, 0.00, 0.85), against +0.02 for one across that. Of the −0.64, −0.03 comes from the electrons with the atoms held, and −0.61 from the atoms' shifts. The harvesting figure e₃₁,f²/ε is up to 2.4 GPa, with the normal along (x, y, z) = (0.84, 0.00, 0.54), where the film's relative permittivity is 19.0.", "In size, the largest longitudinal d is 7.1 pC/N, along any direction 57° from c. The largest voltage coefficient g of a plate with electrodes on its faces, which is d over the free crystal's permittivity, both along its normal, is 41.2 mV m/N, along any direction 57° from c. The largest shear coefficient of any cut is 17.1 pC/N in size, with the field along any direction normal to c, and the shear in a plane that contains the field. The hydrostatic coefficient, which is the polarisation that an equal pressure on all sides gives, is 2.5 pC/N in size. For a field along the polar axis, in whichever sense gives the larger result, the least of the three principal strain coefficients is −2.5 pC/N."]}, "run_times": {"this_property": ["r²SCAN DFPT Γ-point phonons, permittivity and Born charges with their ground state (22 atoms, 75 k-points, further k-points of its own for the field's response): 41 s on 16 vCPUs (AMD EPYC).", "r²SCAN single point with Berry-phase polarisation, 5 runs (22 atoms, 4×4×4 k-mesh): 13 to 18 s each on 4 vCPUs (AMD EPYC), summing to 78 s.", "Together these used 16 vCPU-minutes."]}}